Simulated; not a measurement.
{"formula": "Al5C3N", "space_group": "P6_3/mmc", "property": "point defect", "of": {"defect": "B on C's site", "site": ["C", "2a", 0, 0, 0]}, "method": {"name": "HSE06 supercell at one k-point, with the atoms held where r²SCAN left them after a search in PBEsol, and corrected for its size", "program": "VASP 6.6.1, with our DFT code for the band gap and the permittivities, and pydefect 0.10.1 for the correction", "known_error": "Only two deep acceptors' levels were checked, which were 0.06 and 0.13 eV deeper than measured; it binds localised holes less deeply than our study in r²SCAN, by up to 2 eV in the widest gaps."}, "notes": ["Only the nearest neighbours are listed, so longer bonds may be left out.", "The remaining notes are on the crystal's structure and ground state.", "A measured crystal that otherwise matches it is reported with a distortion to a lower symmetry, which the calculated one lacks.", "The gap in r²SCAN is typically 20 to 30% too narrow, by our tests."], "structure": {"cell": {"a": 3.328, "c": 20.806}, "sites": [["Al", "2c", "1/3", "2/3", 0.25], ["Al", "4e", 0, 0, 0.1541], ["Al", "4f", "1/3", "2/3", 0.0479], ["C", "2a", 0, 0, 0], ["C", "4f", "1/3", "2/3", 0.14], ["N", "2b", 0, 0, 0.25]], "relaxed_in": "r²SCAN", "starting_structure": "a measured one from the Crystallography Open Database"}, "values": {"host_band_gap_eV": 2.32, "stable_charges": [0, -1], "further_charges_may_be_stable": true, "transition_levels": [{"charges": "0/-1", "above_valence_band_eV": 0.4, "below_conduction_band_eV": 1.91}]}, "ground_state": {"method": "r²SCAN", "program": "our DFT code", "energy_above_hull_meV_per_atom": 47, "magnetic_order": "none"}, "notes_on_the_results": {"notes": ["Charges from +1 to −1 were calculated, in a supercell of 126 atoms whose images lie 8.8 Å apart. There, at one mean-value k-point, away from Γ, VASP relaxed seven defect structures with PBEsol, and then, with r²SCAN, the best at each charge that the defect held. A relaxation stops, often at its first step in the second functional, once it is predicted to gain under 4 meV more in the first or 8 meV in the second, and that gain is counted. One that runs out of steps may have up to 50 meV left. The size correction (after Kumagai and Oba) uses a static permittivity of 14 to 25 by axis. Of two sites it is on the one that is lowest at a charge of −1, by 2.25 eV in PBEsol. Its other charges were started only there, and on another site its levels may differ.", "VASP then ran HSE06 on two of the defect's structures and on the perfect cell, with the atoms held. Those are the states that were stable in r²SCAN or might become so, and the hybrid hasn't tested any other charge. The valence-band top is the perfect cell's highest level, moved by r²SCAN's step from its k-point to the true top, and the gap of 2.3 eV is HSE06's by our DFT code.", "As the Fermi level rises through the gap, the defect's charge goes from 0 to −1. (0/−1) lies 0.40 eV above the valence-band top and 1.91 eV below the conduction-band bottom. No positive state was found to be stable in the gap (but no starting structure put a second hole into the first one's distortion).", "Counting from the valence-band top, the study from r²SCAN's energies, in the same gap, has (0/−1) at 0.35 eV. That study's energy at a charge of 0 isn't plain r²SCAN's, whose self-interaction tends to spread a carrier. The trapped hole's energy is taken from its orbital, as calculated in the same structure without that carrier.", "At a charge of −1, it has 6 Al at 2.17 Å, where C had 6 Al at 2.16 Å. At a charge of 0, with one unpaired electron and 43% of the atoms' spin on one B, it has 6 Al at 2.21 Å, where C had 6 Al at 2.16 Å.", "With self-interaction taken out, the study in r²SCAN traps a hole 0.35 eV from the valence-band top, at a charge of 0. Methods can differ by half an eV or more on such a carrier, even on one structure.", "The remaining notes are on the crystal's structure and ground state.", "The crystal's relaxation began in space group P6_3mc with 18 atoms in the primitive cell, and ended within 0.03 Å of the higher symmetry of space group P6_3/mmc."]}, "run_times": {"this_property": ["Our DFT code, r²SCAN single point (18 atoms, 98 k-points): 6 s on 4 vCPUs (AMD EPYC).", "Our DFT code, HSE06 single point with band energies (18 atoms, 98 k-points, bands at 1 k-point): 44 s on 16 vCPUs (AMD EPYC).", "Our DFT code, r²SCAN single point with band energies (18 atoms, 162 k-points, bands at 4 k-points): 10 s on 4 vCPUs (AMD EPYC).", "Our DFT code, r²SCAN DFPT Γ-point phonons, permittivity and Born charges with their ground state (18 atoms, 128 k-points, further k-points of its own for the field's response): 25 s on 16 vCPUs (AMD EPYC).", "pydefect, finite-size charge corrections, 12 runs: 2 to 11 s each on 4 vCPUs, summing to 45 s.", "Its runs, timed or not, include those on the perfect crystal, and the semilocal search for the defect's structures."]}}